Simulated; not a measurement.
{"formula": "Zr3Ir2Pd", "space_group": "Cmmm", "property": "relaxed structure and formation energy", "method": {"name": "r²SCAN", "program": "dft", "known_error": "On alloys and other crystals with few anions or none in our tests, it missed measured formation enthalpies by 0.05 eV per atom and volumes by 1.5% on average. Its competing phases and elements may have used any of our builds. Put on one zero, their energies agreed within 0.13 meV per atom in nine of ten, but about one magnetic run in fifty ended in another state."}, "notes": ["The values with spin–orbit coupling rest on a further run, with no atom moved. All the others leave it out.", "The hull is built from a list of measured and predicted phases of these elements, in the same method. Most of those were relaxed by a learned potential and then loosely by DFT, which in a few left the potential's cell as it was.", "In our tests the cohesive energies of 22 transition metals missed by 0.4 eV per atom on average, and a compound carries its elements' errors in proportion.", "The states at the Fermi level are averaged over about 0.1 eV.", "A label such as Zr1 counts that element's sites, in the structure's order.", "The formation energy is relative to ω-Zr (lower in r²SCAN than its usual form), fcc Ir and fcc Pd (ferromagnetic in r²SCAN, unlike the real metal; the moments lower that metal by about 10 meV per Pd atom).", "Our list of phases has no other structure of this formula, so none was compared."], "values": {"formation_energy_eV_per_atom": -0.805, "energy_above_hull_meV_per_atom": 94, "cohesive_energy_eV_per_atom": 6.71, "band_gap_eV": 0.0, "states_at_fermi_level_per_eV_per_atom": 0.74, "unenhanced_sommerfeld_coefficient_mJ_per_K2_per_mol_of_atoms": 1.76, "density_g_per_cm3": 11.75, "volume_Å3_per_atom": 18.01, "magnetic_order": "none", "formation_energy_with_spin_orbit_eV_per_atom": -0.799, "band_gap_with_spin_orbit_eV": 0.0, "states_at_fermi_level_with_spin_orbit_per_eV_per_atom": 0.75, "dimensions_of_bonding": 3, "is_polar": false, "nearest_neighbours_Å": {"Zr–Ir": 2.83, "Zr–Pd": 2.87}, "neighbours": {"Zr1": "4 Pd at 2.87 Å, 4 Ir at 2.87 Å and 6 Zr (2 at 3.10 and 4 at 3.42 Å)", "Zr2": "6 Ir (2 at 2.83 and 4 at 2.87 Å), 2 Pd at 2.87 Å and 6 Zr (2 at 3.10, 2 at 3.38 and 2 at 3.42 Å)", "Ir": "8 Zr (2 at 2.83 and 6 at 2.87 Å) and 2 Ir at 3.10 Å", "Pd": "8 Zr at 2.87 Å and 2 Pd at 3.10 Å"}, "shortest_distances_of_other_pairs_Å": {"Ir–Pd": 3.42}, "lowest_mixture_of_other_formulas": [{"formula": "Zr2IrPd", "space_group": "P2_1/m", "share_of_atoms": 0.667, "formation_energy_eV_per_atom": -0.863, "structure_is_by_analogy": true}, {"formula": "ZrIr", "space_group": "Cmcm", "share_of_atoms": 0.333, "formation_energy_eV_per_atom": -0.972, "structure_is_from": "the Materials Project"}], "energy_above_that_mixture_meV_per_atom": 94}, "structure": {"cell": {"a": 4.839, "b": 14.412, "c": 3.1}, "sites": [["Zr", "2a", 0, 0, 0], ["Zr", "4i", 0, 0.332, 0], ["Ir", "4j", 0, 0.168, 0.5], ["Pd", "2c", 0.5, 0, 0.5]], "relaxed_in": "r²SCAN", "before_relaxation": {"source": "a calculated one from the Alexandria database", "space_group": "Cmmm", "cell": {"a": 4.709, "b": 14.095, "c": 3.319}, "sites": [["Zr", "2a", 0, 0, 0], ["Zr", "4i", 0, 0.3308, 0], ["Ir", "4j", 0, 0.1658, 0.5], ["Pd", "2c", 0.5, 0, 0.5]]}}, "notes_on_the_results": {"notes": ["DFT reaches this structure both by itself and after a learned potential has taken the relaxation's first steps. No distortion of lower symmetry was looked for, except any that an order of spins or orbitals brings, so the crystal may be unstable against one.", "No lower state came from starting with parallel or opposed spins."]}, "run_times": {"relaxation_and_ground_state": ["The learned potential PET-MAD, first guess at the structure, which DFT may not use (6 atoms): 13 s on 4 vCPUs (AMD EPYC).", "r²SCAN single point, 21 runs: from 11 s (6 atoms, 105 k-points, spin-polarised) to 50 s (12 atoms, 144 k-points, spin-polarised, light settings) on 4 vCPUs (Intel Xeon), summing to 8.0 min.", "r²SCAN relaxation, 5 runs (6 atoms): from 14 s (128 k-points, spin-polarised, 4 steps) to 33 s (336 k-points, 8 steps) on 4 vCPUs, summing to 1.8 min.", "r²SCAN relaxation (6 atoms, 800 k-points, 4 steps): 9 s on 16 vCPUs (Intel Xeon).", "r²SCAN single point with band energies (6 atoms, 384 k-points, bands at 358 k-points): 9 s on 16 vCPUs (Intel Xeon).", "r²SCAN single point with density of states (6 atoms, 200 k-points, 1,600-point k-mesh for the density of states): 18 s on 4 vCPUs (Intel Xeon).", "r²SCAN+SOC single point with density of states (6 atoms, 200 k-points, 1,600-point k-mesh for the density of states): 40 s on 16 vCPUs (Intel Xeon).", "Together these used 57 vCPU-minutes."]}}